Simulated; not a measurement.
{"formula": "Ag2In2Te3S", "space_group": "C2", "property": "piezoelectric response", "method": {"name": "r²SCAN+rVV10, from the Berry phases and stresses of strained cells, the Born charges and the vibrations at Γ, at 0 K, with the response to a field in r²SCAN", "program": "dft", "known_error": "In our tests of r²SCAN on three crystals like wurtzite, d₃₃ was 2 to 20% from the measured one, and a soft crystal's coefficients, or those whose electrons' and atoms' parts largely cancel, can be much further off."}, "notes": ["The coefficients are the independent ones of one domain, in Voigt's notation, with x along a and y in the plane of a and b. e is for a held strain, and d for a free crystal.", "The values leave out spin–orbit coupling.", "The remaining notes are on the crystal's structure and ground state.", "r²SCAN+rVV10 puts Cu's and Ag's filled d levels too high, so such a compound's gap is typically 0.6 to 1.1 eV too narrow, and can close.", "With spin–orbit coupling a gap in r²SCAN+rVV10 is usually too narrow, so it needn't be nearer the real one than the gap without."], "caution": "Some of these results are doubtful; see the notes after them.", "values": {"largest_longitudinal_e_C_per_m2": 0.21, "largest_longitudinal_d_pC_per_N": 4.9, "largest_shear_d_pC_per_N": 10.3, "size_of_hydrostatic_d_pC_per_N": 2.2, "largest_longitudinal_g_mV_m_per_N": 45.4, "largest_thickness_coupling_k2_percent": 0.6, "largest_shear_thickness_coupling_k2_percent": 1.5, "largest_clamped_film_e31f_C_per_m2": 0.24, "largest_harvesting_figure_GPa": 0.6, "e_C_per_m2": {"e14": -0.01, "e16": -0.12, "e21": -0.05, "e22": 0.06, "e23": 0.26, "e25": 0.09, "e34": 0.11, "e36": 0.09}, "d_pC_per_N": {"d14": -0.5, "d16": -5.7, "d21": -2.6, "d22": -2.3, "d23": 7.1, "d25": 3.4, "d34": 5.9, "d36": 4.3}, "elastic_constants_GPa": {"C11": 64.2, "C12": 40.7, "C13": 32.2, "C22": 59.1, "C23": 41.3, "C33": 59.5, "C44": 18.3, "C55": 12.1, "C66": 21.4, "C15": -6.2, "C25": 1.1, "C35": 4.5, "C46": -0.3}}, "structure": {"cell": {"a": 13.755, "b": 6.363, "c": 6.275, "beta": 116.11}, "sites": [["Ag", "4c", 0.1116, 0, 0.8259], ["In", "4c", 0.1214, 0.4683, 0.3818], ["Te", "2a", 0, 0.7342, 0], ["Te", "4c", 0.2482, 0.2222, 0.2358], ["S", "2b", 0, 0.2517, 0.5]], "relaxed_in": "r²SCAN+rVV10", "starting_structure": "a calculated one, made by putting other elements into a structure from the Materials Project or the Crystallography Open Database and relaxing it with the learned potential PET-OMat"}, "ground_state": {"method": "r²SCAN+rVV10", "program": "dft", "energy_above_hull_meV_per_atom": 22, "magnetic_order": "none"}, "notes_on_the_results": {"notes": ["The longitudinal e is largest in size along (x, y, z) = (0.16, 0.61, 0.77), at +0.21 C/m². Of that, −0.62 comes from the electrons with the atoms held, and +0.83 from the atoms' shifts.", "A plate's most nearly longitudinal thickness vibration has a coupling k² of up to 0.6%, with the plate's normal along (x, y, z) = (0.13, 0.62, 0.78). Along it, the static permittivity with the cell held is 11.9, and the stiffness against stretching is 69 GPa. A shear thickness vibration's k² is up to 1.5%, with the normal along (x, y, z) = (−0.39, 0.70, 0.59).", "In a film that its substrate holds in the plane, the transverse coefficient e₃₁,f, which is the charge on its faces for a stretch in the plane, is up to 0.24 C/m² in size, with the film's normal along b. The harvesting figure e₃₁,f²/ε is up to 0.6 GPa, with the normal along b, where the film's relative permittivity is 11.6.", "In size, the largest longitudinal d is 4.9 pC/N, along (x, y, z) = (0.14, 0.53, 0.83). The largest voltage coefficient g of a plate with electrodes on its faces, which is d over the free crystal's permittivity, both along its normal, is 45.4 mV m/N, along (x, y, z) = (0.13, 0.54, 0.83). The largest shear coefficient of any cut is 10.3 pC/N in size, with the field along b, and the shear in the plane normal to the field. The hydrostatic coefficient, which is the polarisation that an equal pressure on all sides gives, is 2.2 pC/N in size. For a field along the polar axis, in whichever sense gives the larger result, the least of the three principal strain coefficients is −2.8 pC/N.", "The electrons' and the atoms' parts largely cancel, so e and the figures that follow from it are rough."]}, "run_times": {"this_property": ["r²SCAN+rVV10 finite-difference Γ-point phonons with their ground state (8 atoms, 147 k-points): 12 min on 16 vCPUs (Intel Xeon).", "r²SCAN DFPT permittivity and Born charges with their ground state (8 atoms, 147 k-points, 5,600-point k-mesh for the field's response in a reduced basis): 20 min on 32 vCPUs (AMD EPYC).", "r²SCAN+rVV10 single point with Berry-phase polarisation, 9 runs (8 atoms, 392 k-points): 45 to 96 s each on 16 vCPUs, summing to 11 min.", "Together these used 17 vCPU-hours."]}}